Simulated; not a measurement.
{"formula": "LiZnSb", "space_group": "F-43m", "property": "refractive index and optical absorption", "method": {"name": "r²SCAN by independent particles, moved to HSE06's gap, without excitons, local fields, phonons or spin–orbit coupling", "program": "dft", "known_error": "In our tests on 54 crystals with direct gaps over 1.2 eV, it missed the refractive index measured below the gap by 3% on average, while Abbe numbers were about a quarter too high, and absorption near the edge was often only half the measured."}, "notes": ["The onsets share the error of HSE06's gap. In our tests on 150 semiconductors to which it gave 1 to 4 eV, HSE06 missed the measured gap by 0.3 eV on average, and was up to about 1 eV too narrow in ionic ones.", "The remaining notes are on the crystal's structure and ground state.", "The gap in r²SCAN is typically 20 to 30% too narrow, by our tests.", "With spin–orbit coupling a gap in r²SCAN is usually too narrow, so it needn't be nearer the real one than the gap without."], "caution": "Some of these results are doubtful; see the notes after them.", "structure": {"cell": {"a": 6.344}, "sites": [["Li", "4a", 0, 0, 0], ["Zn", "4b", 0.5, 0.5, 0.5], ["Sb", "4c", 0.25, 0.25, 0.25]], "relaxed_in": "r²SCAN", "starting_structure": "a calculated one from the Materials Cloud three-dimensional crystals database, as copied in the data set Massive Atomic Diversity"}, "values": {"refractive_index_at_long_wavelengths": 3.4, "electronic_permittivity": 11.6, "refractive_index_at_589_nm": 4.35, "abbe_number": null, "onset_of_direct_absorption_at_1_per_μm_eV": 1.62, "onset_above_band_gap_eV": 0.21, "onset_of_direct_absorption_at_10_per_μm_eV": 2.2, "direct_absorption_at_589_nm_per_μm": 7.9, "efficiency_of_an_ideal_solar_cell_0.5_μm_thick_by_direct_absorption_percent": 24.8}, "ground_state": {"method": "r²SCAN", "program": "dft", "energy_above_hull_meV_per_atom": 10, "magnetic_order": "none"}, "notes_on_the_results": {"notes": ["Every transition is moved up by 0.34 eV, which makes the least direct gap 1.57 eV, as in HSE06. The band gap in HSE06 is 1.41 eV, and without phonons nothing is absorbed between the two.", "The transition across r²SCAN's least direct gap, at Γ, is allowed: its Kane energy 2|p|²/m is 14.40 eV, as a mean over polarisations. That is summed over the 3 transitions within about 0.03 eV of the lowest.", "Up to 9 eV, the mean ε₂, smoothed, has a peak of 26 at 4.3 eV.", "Light of 589 nm lies above the direct gap, so the index there is the real part of a complex one, which we haven't tested and which can change fast with the wavelength. The index rises by 0.5085 from 656 to 486 nm, for an Abbe number of 6.6, which doesn't count, since the crystal absorbs at or near those wavelengths.", "Sunlight (AM1.5G) offers 32.6 mA/cm² above the band gap of 1.41 eV, of which a film 500 nm thick on a mirror, with no reflection at its front, absorbs 24.4 by direct transitions. With only the radiative loss of a perfect absorber with that gap, a film's efficiency would be 24.8%.", "Spin–orbit coupling, which is left out, narrows the least direct gap by 0.24 eV, and may move the onsets by as much. The absorption at 589 nm could then be much stronger.", "The remaining notes are on the crystal's structure and ground state.", "The crystal lies 10 meV per atom above another structure of this formula, one from Alexandria in space group F-43m too but with its atoms arranged differently.", "Another structure of this formula, one from the Materials Project in space group P6_3mc, lies 6 meV per atom below the crystal."]}, "run_times": {"this_property": ["HSE06 single point (3 atoms, 6×6×6 k-mesh): 6 s on 16 vCPUs (AMD EPYC).", "r²SCAN single point with independent-particle optics, 2 runs (3 atoms, 7×7×7 k-mesh): 5 s (1 k-point for the optics, 6 empty bands) and 10 s (13 empty bands) on 4 vCPUs (AMD EPYC).", "Together these used 2.6 vCPU-minutes."]}}